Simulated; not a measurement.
{"formula": "Sr2ZnPdO5", "space_group": "Cmc2_1", "property": "band gap", "method": {"name": "HSE06, without phonons or spin–orbit coupling, but for the values that name the coupling", "program": "dft", "known_error": "We have no test on such crystals, and in our tests on nine compounds of Pd, Pt or Ir without moments, none an oxide, fluoride or chloride, HSE06 missed the measured gap by 0.3 eV on average, either way."}, "notes": ["HSE06's band edges were sought on its k-mesh, at points where the ground state's bands lie at or near their edges, and where its own levels pointed to a narrower gap. So a place that symmetry doesn't fix is usually taken from those bands, and is only rough.", "Coordinates of k are in the reciprocal axes of the conventional cell."], "structure": {"cell": {"a": 3.28, "b": 14.184, "c": 10.296}, "sites": [["Sr", "4a", 0, 0.0998, 0], ["Sr", "4a", 0, 0.1297, 0.3717], ["Zn", "4a", 0, 0.4496, 0.2193], ["Pd", "4a", 0, 0.2174, 0.6521], ["O", "4a", 0, 0.0723, 0.6232], ["O", "4a", 0, 0.2745, 0.0289], ["O", "4a", 0, 0.2989, 0.2735], ["O", "4a", 0, 0.358, 0.678], ["O", "4a", 0, 0.4989, 0.3881]], "relaxed_in": "r²SCAN", "starting_structure": "a calculated one from the Alexandria database"}, "values": {"band_gap_eV": 1.92, "gap_type": "indirect", "valence_top_at": "zone-boundary point k = (0, 1, 0)", "conduction_bottom_at": "near k = (0.36, 0.89, 0)", "least_direct_gap_eV": 2.41, "least_direct_gap_at": "near k = (0.37, 0.68, 0)", "band_gap_with_spin_orbit_eV": 1.92}, "ground_state": {"method": "r²SCAN", "program": "dft", "energy_above_hull_meV_per_atom": 63, "band_gap_eV": 0.69, "magnetic_order": "none"}, "notes_on_the_results": {"notes": ["Spin–orbit coupling doesn't change the gap in r²SCAN on this structure, and so is taken not to change HSE06's."]}, "run_times": {"this_property": ["HSE06 single point with band energies (18 atoms, 80 k-points, bands at 4 k-points): 89 s on 16 vCPUs (AMD EPYC).", "r²SCAN+SOC single point with band energies (18 atoms, 80 k-points, with a search for the band edges over many further k-points): 84 s on 16 vCPUs (AMD EPYC).", "Together these used 46 vCPU-minutes.", "Of these, the runs added for a study of the band edges with spin–orbit coupling (methods run: r²SCAN+SOC) used 22 vCPU-minutes.", "A calculation may also rest on runs that weren't added for it."]}}